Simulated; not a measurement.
{"formula": "AgInSe2", "space_group": "I-42d", "property": "relaxed structure and ground state", "method": {"name": "PBE", "program": "VASP 6.6.1", "in_general": "The crystal is relaxed with density functional theory in VASP, a plane-wave PAW code, using PBE, a GGA functional, with spin. DFT starts from a learned potential's guess (PET-MAD or PET-OMat) where that lies near the starting structure, and from the starting structure too where the guess goes far. A few collinear magnetic orders are tried wherever a moment survives, and the relaxation keeps the starting symmetry unless such an order lowers it. All this is at 0 K, for perfectly ordered crystals, without zero-point energy, spin–orbit coupling, a Hubbard U or long-range dispersion forces. VASP gives the energies, forces and stresses, and our own optimiser moves the atoms and the cell, with the stress corrected for the finite cutoff."}, "values": {"volume_Å3_per_atom": 28.96, "density_g_per_cm3": 5.46, "formation_energy_eV_per_atom": -0.423, "band_gap_eV": 0.0, "magnetic_order": "none"}, "structure": {"cell": {"a": 6.196, "c": 12.072}, "sites": [["Ag", "4a", 0, 0, 0], ["In", "4b", 0, 0, 0.5], ["Se", "8d", 0.2538, 0.25, 0.125]], "relaxed_in": "PBE", "starting_structure": "a measured one from the Crystallography Open Database", "before_relaxation": {"space_group": "I-42d", "cell": {"a": 6.104, "c": 11.712}, "sites": [["Ag", "4a", 0, 0, 0], ["In", "4b", 0, 0, 0.5], ["Se", "8d", 0.2585, 0.25, 0.125]]}}, "measured": ["Measured at an unlisted temperature: a = 6.104 Å and c = 11.712 Å (Japanese Journal of Applied Physics 19, 85, 1980; COD 1509409). The relaxed volume is 6.2% larger. In the measured cell, the relaxed fractional coordinates put every atom within 0.03 Å of its measured place."], "notes_on_the_results": {"notes": ["Relaxed AgInSe₂: space group I-42d, 8 atoms in the primitive cell, 28.96 Å³ per atom, 5.46 g/cm³", "Neighbours: Ag has 4 Se at 2.67 Å [AgSe₄ tetrahedron]. In has 4 Se at 2.65 Å [InSe₄ tetrahedron]. Se has 2 In at 2.65 Å and 2 Ag at 2.67 Å.", "Formation energy: −0.423 eV per atom, from fcc Ag (space group Fm-3m), tetragonal In (space group I4/mmm) and trigonal Se (space group P3_121).", "Magnetism: no moments survive from a start with parallel spins.", "Band gap (PBE): none, or under 0.05 eV, as the valence and conduction bands touch or nearly do. They are at most 0.01 eV apart, and the search goes no further. The density of states at the Fermi level, averaged over about 0.1 eV, is under 0.02 per eV per atom."]}, "run_times": {"this_calculation": ["VASP, PBE single point, 3 runs (8 atoms): from 25 s (3×3×3 k-mesh, spin-polarised, light settings) to 65 s (128 k-points) on 16 vCPUs (Intel Xeon), summing to 2.5 min.", "The learned potential PET-OMat, finite-difference Hessian to precondition DFT's relaxation (8 atoms): 10 s on 4 vCPUs (AMD EPYC).", "VASP, PBE relaxation (8 atoms, 5×5×5 k-mesh, 3 steps): 2.2 min on 16 vCPUs (Intel Xeon).", "VASP, PBE single point with band energies (8 atoms, 5×5×5 k-mesh, bands at 278 k-points): 5.0 min on 16 vCPUs (Intel Xeon).", "Together these used 2.6 vCPU-hours."]}}